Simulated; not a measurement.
{"formula": "Ga2S3", "space_group": "Cc", "property": "the electronic and static permittivities, Born charges and optical vibrations at Γ", "method": {"name": "the dielectric response, starting from the crystal as relaxed in PBE", "program": "our DFT code", "run_in": "PBE", "as_run": ["Our DFT code calculated the response to a field and the vibrations at Γ by perturbation theory in PBE, for the relaxed crystal. The k-mesh may be coarse for the vibrations. It wasn't refined further, since a small error in their forces would change the static permittivity by under 4%."], "by_quantity": ["birefringence: PBE, of the electrons alone, at long wavelengths; in size", "refractive index: PBE, of the electrons alone, at long wavelengths"], "in_general": "Perturbation theory gives the electronic permittivity and, except in most magnets, the Born charges. Where it can't take the ground state's functional, another stands in. Harmonic vibrations give the ions' part. Against measurements, r²SCAN's electronic permittivity was typically 5% off (HSE06's 2%), at worst 31% high or 66% low, and the top frequency 3%. Across 120 crystals, r²SCAN's static permittivity was typically 4% off below 20, and 21% above. Our DFT code gives the electrons' response and force constants. A repeat uses VASP. Our own scripts take slopes where runs give only forces or Berry phases, impose symmetry and sum rules, find the modes, and apply Gonze and Lee's formulas."}, "notes": ["Our DFT code calculated the response to a field and the vibrations at Γ by perturbation theory in PBE, for the relaxed crystal. The k-mesh may be coarse for the vibrations. It wasn't refined further, since a small error in their forces would change the static permittivity by under 4%."], "structure": {"cell": {"a": 11.436, "b": 6.551, "c": 7.126, "beta": 121.09}, "sites": [["Ga", "4a", 0, 0.0647, 0], ["Ga", "4a", 0.1594, 0.4023, 0.4898], ["S", "4a", 0.0312, 0.411, 0.1062], ["S", "4a", 0.2006, 0.0919, 0.6371], ["S", "4a", 0.3628, 0.4141, 0.1166]], "relaxed_in": "PBE", "starting_structure": "a measured one from the Crystallography Open Database"}, "values": {"electronic_permittivity": 5.91, "static_permittivity": 10.2, "refractive_index": 2.431, "birefringence": 0.081, "lowest_optical_vibration_at_Γ_in_cm⁻¹": 70, "highest_vibration_at_Γ_without_the_longitudinal_shift_in_cm⁻¹": 383, "highest_vibration_at_Γ_with_the_longitudinal_shift_in_cm⁻¹": 409}, "notes_on_the_results": {"notes": ["Electronic permittivity ε∞, with the ions held: 5.92 along b, and from 5.71 to 6.11 in the plane of a and c, with a mean of 5.91. Well below the gap and above the vibrations, the mean gives a refractive index of 2.431, and the birefringence is 0.081.", "Born charges in e, as means over directions: Ga1 +2.68 (principal values +2.42, +2.54 and +3.09), Ga2 +2.66 (principal values +2.27, +2.64 and +3.09), S1 −1.89 (principal values −2.49, −2.29 and −0.89), S2 −1.61 (principal values −2.51, −1.26 and −1.06), S3 −1.85 (principal values −2.38, −2.31 and −0.86).", "Static permittivity, with the ions free and the cell held: 9.37 along b, and from 8.44 to 12.9 in the plane of a and c, with a mean of 10.2. Of the 4.33 that the ions add to the mean, 0.88 comes from the vibration at 82 cm⁻¹ (kinetic energy 66% S and 34% Ga), 0.76 from that at 286 cm⁻¹ (72% S and 28% Ga) and 0.36 from that at 301 cm⁻¹ (80% S and 20% Ga). The lowest vibration that adds 0.1 or more is at 70 cm⁻¹ (52% Ga and 48% S), and adds 0.31. The polar vibrations' mean frequency, weighted by what each adds and taken over inverse squares, is 125 cm⁻¹.", "Optical vibrations at Γ, without the longitudinal shift, run from 70 to 383 cm⁻¹, and number 27. The lowest one's kinetic energy is 52% Ga and 48% S, and the highest one's 79% S and 21% Ga. With the field that a long polar wave brings, the highest frequency in any direction is 409 cm⁻¹, and that vibration's kinetic energy is 72% S and 28% Ga."]}, "run_times": {"this_calculation": ["Our DFT code, PBE DFPT Γ-point phonons, permittivity and Born charges with their ground state (10 atoms, 4×4×4 k-mesh, 4×4×4 k-mesh for the field's response in a reduced basis): 75 s on 16 vCPUs (AMD EPYC)."]}}